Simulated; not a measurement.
{"formula": "SrTi2Ir2", "space_group": "I4/mmm", "property": "orbital make-up of the electronic states", "method": {"name": "r²SCAN, with Löwdin's projections of the states", "program": "our DFT code", "known_error": "In our tests on 61 crystals, our DFT code and VASP agreed within 0.05 eV on a centre and 1 point on a share nine times in ten, but another choice of orbitals often changes a share by 10 to 60% of itself, and typically moves a centre by 0.1 eV, or by 0.3 for an early metal's d and 0.7 for a metal's p."}, "notes": ["Our DFT code projects the states on free atoms' orbitals, made orthogonal by Löwdin's method, and our own script averages over energy, so counts and shares are approximate.", "A shell's centre is the mean energy of the middle 80% of its filled states, over all its element's atoms, and its marks are the means around their 10% and 90% points. Its count includes its share of the bonds, so a formally empty shell has one too.", "Energies are from the Fermi level, and states are counted down to −12 eV, or −17 for Ti 3d. A shell may have gaps between its marks, so its centre is a mean and needn't be a level. Weight in a distant band can pull a mark far out, and the centre too.", "Densities of states are of both spins, and are converged to about 5%, except beside narrow peaks and in dips. Those at the Fermi level are averaged over about 0.1 eV, so beside a steep edge they take in its tail.", "The rest of the states lies in shells that aren't named, such as most elements' outer s, or in no orbital, as between the atoms. Most metals' empty p shells aren't projected on, so their neighbours' counts and shares take in part of that weight.", "The empty d shell of Sr is projected on for the shares, and not for the counts.", "The d shell of Sr is wide enough to take in part of the neighbours' states, so its weight at the Fermi level can be too high.", "These states are calculated without spin–orbit coupling, which would split Ir 5d."], "values": {"filled_shells": {"Ti 3d": {"electrons_per_atom": 2.8, "centre_eV": -2.35, "lower_mark_eV": -4.0, "upper_mark_eV": -0.3}, "Ir 5d": {"electrons_per_atom": 8.2, "centre_eV": -3.19, "lower_mark_eV": -4.1, "upper_mark_eV": -2.0}}, "states_at_the_fermi_level_per_eV_per_atom": 0.86, "mean_states_per_eV_per_atom_in_ranges_from_the_fermi_level": {"−1.5 to 0 eV": 0.55, "−0.3 to 0 eV": 0.61, "0 to 0.3 eV": 0.96, "0 to 1.5 eV": 0.99}, "shares_at_the_fermi_level_percent": {"Ti 3d": 64, "Sr 4d": 12, "Ir 5d": 9, "the rest": 14}, "states_at_the_fermi_level_per_eV_per_atom_of_its_element": {"Sr 4d": 0.52, "Ti 3d": 1.38, "Ir 5d": 0.2}}, "structure": {"cell": {"a": 4.284, "c": 10.995}, "sites": [["Sr", "2a", 0, 0, 0], ["Ti", "4d", 0, 0.5, 0.25], ["Ir", "4e", 0, 0, 0.377]], "relaxed_in": "r²SCAN", "starting_structure": "a calculated one from the Alexandria database"}, "ground_state": {"method": "r²SCAN", "program": "our DFT code", "energy_above_hull_meV_per_atom": 39, "magnetic_order": "none"}, "notes_on_the_results": {"notes": ["Within 1.5 eV of the Fermi level the density of states, per eV and atom and averaged over about 0.1 eV, is highest (1.93) at the upper end of that range. Within 1.5 eV of the Fermi level it is lowest (0.41) at −0.65 eV."]}, "run_times": {"this_property": ["Our DFT code, r²SCAN single point with density of states, 2 runs (5 atoms, 9×9×9 k-mesh, 17×17×17 k-mesh for the density of states): 38 to 41 s each on 4 vCPUs (AMD EPYC).", "Of these, the runs added for the analysis of the shells (methods run: r²SCAN) used 2.7 vCPU-minutes.", "Of these, the runs added for the analysis of the Fermi level (methods run: r²SCAN) used 2.5 vCPU-minutes.", "A calculation may also rest on runs that weren't added for it."]}}